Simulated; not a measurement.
{"formula": "Fe7Ni5", "space_group": "Cmmm", "property": "Bader charges", "method": {"name": "r²SCAN, with Bader's analysis of the density", "program": "our DFT code", "known_error": "In our tests on over 100 crystals, our DFT code's and VASP's mean charges of an element differed by 0.01 e in the median, and by about 0.3 e at most, in perchlorates, where our DFT code's match a calculation with all the electrons."}, "notes": ["Sites are numbered by element in the order of the structure's list, and are given only where an element's atoms differ by 0.05 e or more.", "A Bader charge is not an oxidation state: in a salt it's usually smaller, and in an alloy it also counts how the atoms share the space.", "Our own script averages the atoms' charges, and gives any maximum of the density on a bond between two like atoms of a non-metal or metalloid to those atoms.", "Electrons between the atoms, as in an electride, count as an atom's unless the density has a maximum there.", "The remaining notes are on the crystal's structure and ground state.", "r²SCAN puts the magnetic metals Cr, Fe and Co too low in energy beside many of their compounds, so one that has been made can seem unstable, most of all where that element is among its competing phases.", "r²SCAN can give a metal moments that are too large, or that the real one lacks, and can choose the wrong order."], "structure": {"cell": {"a": 5.369, "b": 15.46, "c": 3.302}, "sites": [["Fe", "2a", 0, 0, 0], ["Fe", "4i", 0, 0.172, 0], ["Fe", "8q", 0.2452, 0.4151, 0.5], ["Ni", "2b", 0.5, 0, 0], ["Ni", "4f", 0.25, 0.25, 0.5], ["Ni", "4i", 0, 0.3352, 0]], "relaxed_in": "r²SCAN", "starting_structure": "a calculated one from the Alexandria database"}, "values": {"mean_charges_e": {"Fe": 0.21, "Ni": -0.3}, "charges_of_unlike_sites_e": {"Fe1": 0.04, "Fe2": 0.27, "Fe3": 0.22, "Ni1": -0.38, "Ni2": -0.24, "Ni3": -0.3}, "mean_basin_volumes_Å3": {"Fe": 11.2, "Ni": 11.7}}, "ground_state": {"method": "r²SCAN", "program": "our DFT code", "energy_above_hull_meV_per_atom": 55, "magnetic_order": "ferromagnetic"}, "run_times": {"this_property": ["Our DFT code, r²SCAN single point with Bader charges (12 atoms, 640 k-points, spin-polarised): 2.1 min on 16 vCPUs (Intel Xeon)."]}}